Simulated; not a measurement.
{"series": "Si on Pb's site in different crystals", "what_changes": "the host, in order of its band gap", "about": "These values are gathered from the members' own records, and the series may have further members that aren't given here. A pair of members is compared in the methods that have both. The methods disagree on it if two put it in opposite orders, each by more than any stated margin, and it's otherwise too close to tell if one is within that margin. Signs are counted likewise. A percentage is null where the mean size is within the margin. Agreement between methods doesn't show that they're right.", "quantities": [{"quantity": "the donor level, at which it stops being positive, in eV below the conduction-band bottom", "methods_and_checks": ["Each member is one guest atom in a supercell at one k-point, corrected for the cell's size, and usually by a larger cell in r²SCAN, which in narrow gaps has four. With VASP its structures were searched for in PBEsol and relaxed in r²SCAN, with rVV10 where that is named. The hybrids HSE06 and DD-RSH-CAM, in our DFT code, start mainly from those and from each other's, and r²SCAN's levels are set against HSE06's band edges, so the three aren't independent. Spin–orbit coupling is left out. Where an element has several sites, members may be on different ones. A value that isn't settled is left out, and the members' own records have further doubts. On 104 measured levels r²SCAN was 14% of the gap off on average, which passed our mark. It missed on 3d metals on a site and in Ge. On 105 measured levels HSE06 was 13% of the gap off on average, which passed our mark. It missed on 3d metals on a site, on interstitials and in Ge. On 98 measured levels DD-RSH-CAM was 16% of the gap off on average, which passed our mark. It missed on 3d metals on a site, on interstitials, in Ge, on single acceptors, on interstitial hydrogen and on 3d metals. The tests of the method as it's run here weren't blind: the calculation, and our rules for which values count, were refined after results on those cases had been seen, though nothing was fitted to them. In earlier blind tests against measurement, all three passed our mark on hydrogen and missed it on single donors, and r²SCAN passed it on 3d metals and missed it on single acceptors. A level in the gap is never negative, so the tally of signs says nothing here."], "members": [{"member": "PbSe (Fm-3m)", "note": "It is (+2/0) in each method.", "r²SCAN+rVV10": 0.29, "HSE06": 0.21, "DD-RSH-CAM": 0.18}, {"member": "PbS (Fm-3m)", "note": "A hydrogen-like model gives it in each method.", "r²SCAN+rVV10": 0.0, "HSE06": 0.0, "DD-RSH-CAM": 0.0}, {"member": "PbTiO3 (P4mm)", "r²SCAN": 0.32, "HSE06": 0.26, "DD-RSH-CAM": 0.62}, {"member": "Pb2ZrTiO6 (R3m)", "note": "It is (+2/0) in each method.", "r²SCAN": 1.07, "HSE06": 1.03, "DD-RSH-CAM": 1.21}, {"member": "PbZrO3 (Pbam)", "note": "It is (+2/0) in r²SCAN and HSE06. It isn't settled in DD-RSH-CAM. The host is probably unstable at 0 K.", "r²SCAN": 0.88, "HSE06": 1.01}], "agreement": {"margin": 0.05, "all methods": {"on_each_member's_sign": {"agree": 4, "disagree": 0, "too_close_to_tell": 1}, "on_each_pair's_order": {"agree": 6, "disagree": 0, "too_close_to_tell": 2}}, "DD-RSH-CAM against HSE06": {"on_each_member's_sign": {"agree": 3, "disagree": 0, "too_close_to_tell": 1}, "on_each_pair's_order": {"agree": 5, "disagree": 0, "too_close_to_tell": 1}, "mean_difference": 0.127, "mean_absolute_difference_as_percent_of_the_mean_size": 38.0, "mean_absolute_difference_in_changes_between_members_as_percent_of_their_mean_size": 43.0}, "r²SCAN against HSE06": {"on_each_member's_sign": {"agree": 3, "disagree": 0}, "on_each_pair's_order": {"agree": 2, "disagree": 0, "too_close_to_tell": 1}, "mean_difference": -0.01, "mean_absolute_difference_as_percent_of_the_mean_size": 10.0, "mean_absolute_difference_in_changes_between_members_as_percent_of_their_mean_size": 24.7}, "r²SCAN+rVV10 against HSE06": {"on_each_member's_sign": {"agree": 1, "disagree": 0, "too_close_to_tell": 1}, "on_each_pair's_order": {"agree": 1, "disagree": 0}, "mean_difference": 0.04, "mean_absolute_difference_as_percent_of_the_mean_size": 38.1, "mean_absolute_difference_in_changes_between_members_as_percent_of_their_mean_size": 38.1}}}, {"quantity": "formation energy from the elements at 0 K, with the Fermi level in mid-gap, in eV", "methods_and_checks": ["The guest comes from its element at 0 K, and any atom that it replaces returns to its own, so no compound limits their chemical potentials. The Fermi level is in the middle of HSE06's gap, and each method has its own lowest charge there. The elements have r²SCAN's structures and magnetic orders in each method, but for weak moments and moves worth under 0.05 eV, and any change that r²SCAN found in a larger supercell is added in each. Unless it's noted otherwise, the r²SCAN and rev-vdW-DF2 values are VASP's, shifted by our DFT code's difference from it on single points in r²SCAN. The HSE06 value comes from the same code and supercells as its levels, with no dispersion forces. The rev-vdW-DF2 value comes from single points in VASP on r²SCAN's structures and spins, at each charge within 0.5 eV of the lowest in r²SCAN. HSE06's and rev-vdW-DF2's formation energies haven't been checked against measurements."], "members": [{"member": "PbSe (Fm-3m)", "note": "The charge in mid-gap is +2 in r²SCAN+rVV10, +2 in HSE06, 0 in rev-vdW-DF2.", "r²SCAN+rVV10": 1.77, "HSE06": 1.39, "rev-vdW-DF2": 1.55}, {"member": "PbS (Fm-3m)", "r²SCAN+rVV10": 0.89, "HSE06": 0.49, "rev-vdW-DF2": 1.01}, {"member": "PbTiO3 (P4mm)", "r²SCAN": -1.36, "HSE06": -1.92, "rev-vdW-DF2": -1.09}, {"member": "Pb2ZrTiO6 (R3m)", "r²SCAN": -1.84, "HSE06": -2.25, "rev-vdW-DF2": -1.56}, {"member": "PbZrO3 (Pbam)", "note": "The host is probably unstable at 0 K.", "r²SCAN": -2.16, "HSE06": -2.29, "rev-vdW-DF2": -1.87}], "agreement": {"margin": 0.1, "all methods": {"on_each_member's_sign": {"agree": 5, "disagree": 0}, "on_each_pair's_order": {"agree": 9, "disagree": 0, "too_close_to_tell": 1}}, "rev-vdW-DF2 against HSE06": {"on_each_member's_sign": {"agree": 5, "disagree": 0}, "on_each_pair's_order": {"agree": 9, "disagree": 0, "too_close_to_tell": 1}, "mean_difference": 0.524, "mean_absolute_difference_as_percent_of_the_mean_size": 31.4, "mean_absolute_difference_in_changes_between_members_as_percent_of_their_mean_size": 15.9}, "r²SCAN against HSE06": {"on_each_member's_sign": {"agree": 3, "disagree": 0}, "on_each_pair's_order": {"agree": 2, "disagree": 0, "too_close_to_tell": 1}, "mean_difference": 0.367, "mean_absolute_difference_as_percent_of_the_mean_size": 17.0, "mean_absolute_difference_in_changes_between_members_as_percent_of_their_mean_size": 116.2}, "r²SCAN+rVV10 against HSE06": {"on_each_member's_sign": {"agree": 2, "disagree": 0}, "on_each_pair's_order": {"agree": 1, "disagree": 0}, "mean_difference": 0.39, "mean_absolute_difference_as_percent_of_the_mean_size": 41.5, "mean_absolute_difference_in_changes_between_members_as_percent_of_their_mean_size": 2.2}}}]}